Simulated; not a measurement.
{"formula": "CsSnSeS2", "space_group": "P-1", "property": "orbital make-up of the electronic states", "method": {"name": "r²SCAN+rVV10, with Löwdin's projections of the states", "program": "our DFT code", "known_error": "In our tests on 61 crystals, our DFT code and VASP agreed within 0.05 eV on a centre and 1 point on a share nine times in ten, but another choice of orbitals often changes a share by 10 to 60% of itself, and typically moves a centre by 0.1 eV, or by 0.3 for an early metal's d and 0.7 for a metal's p."}, "notes": ["Our DFT code projects the states on free atoms' orbitals, made orthogonal by Löwdin's method, and our own script averages over energy, so counts and shares are approximate.", "A shell's centre is the mean energy of the middle 80% of its filled states, over all its element's atoms, and its marks are the means around their 10% and 90% points. Its count includes its share of the bonds, so a formally empty shell has one too.", "Energies are from the valence-band top, and states are counted down to −17 eV. A shell may have gaps between its marks, so its centre is a mean and needn't be a level. Weight in a distant band can pull a mark far out, and the centre too.", "The shares of the highest filled and the lowest empty state are means over any states that are degenerate with them. Those within 0.3 eV can differ, since a flatter band nearby can outweigh that state.", "The rest of the states lies in shells that aren't named, such as most elements' outer s, or in no orbital, as between the atoms. Most metals' empty p shells aren't projected on, so their neighbours' counts and shares take in part of that weight.", "The empty d shell of Cs isn't projected on, so the other atoms' shares take in part of that weight.", "These states are calculated without spin–orbit coupling, which would split Cs 5p, Se 4p and Sn 5p.", "The remaining notes are on the crystal's structure and ground state.", "The gap in r²SCAN+rVV10 is typically 20 to 30% too narrow, by our tests."], "values": {"filled_shells": {"Cs 5p": {"electrons_per_atom": 6.0, "centre_eV": -7.69, "lower_mark_eV": -7.9, "upper_mark_eV": -7.4}, "Sn 5s": {"electrons_per_atom": 1.2, "centre_eV": -7.82, "lower_mark_eV": -13.3, "upper_mark_eV": -5.3}, "Sn 5p": {"electrons_per_atom": 2.0, "centre_eV": null, "lower_mark_eV": null, "upper_mark_eV": -1.9}, "Se 4p": {"electrons_per_atom": 4.4, "centre_eV": -2.26, "lower_mark_eV": -5.6, "upper_mark_eV": -0.2}, "S 3p": {"electrons_per_atom": 4.8, "centre_eV": -1.8, "lower_mark_eV": -4.8, "upper_mark_eV": -0.6}}, "shares_within_0.3_eV_of_the_valence_band_top_percent": {"Se 4p": 75, "S 3p": 21, "Sn 5p": 1, "the rest": 3}, "shares_within_0.3_eV_of_the_conduction_band_bottom_percent": {"S 3p": 43, "Sn 5s": 35, "Se 4p": 9, "Sn 5p": 4, "the rest": 9}, "shares_of_the_highest_filled_state_percent": {"Se 4p": 61, "S 3p": 37, "Sn 5p": 1, "the rest": 2}, "shares_of_the_lowest_empty_state_percent": {"S 3p": 44, "Sn 5s": 36, "Se 4p": 11, "Sn 5p": 1, "the rest": 8}}, "structure": {"cell": {"a": 6.856, "b": 7.946, "c": 6.918, "alpha": 93.35, "beta": 109.93, "gamma": 115.31}, "sites": [["Cs", "2i", 0.233, 0.3725, 0.1738], ["Sn", "2i", 0.2276, 0.9325, 0.5187], ["Se", "2i", 0.19, 0.6153, 0.6283], ["S", "2i", 0.222, 0.2057, 0.6869], ["S", "2i", 0.3344, 0.9481, 0.2191]], "relaxed_in": "r²SCAN+rVV10", "starting_structure": "a calculated one, made by putting other elements into a structure from the Materials Project or the Crystallography Open Database and relaxing it with the learned potential PET-OMat"}, "ground_state": {"method": "r²SCAN+rVV10", "program": "our DFT code", "energy_above_hull_meV_per_atom": 0, "magnetic_order": "none"}, "notes_on_the_results": {"notes": ["Part of Sn 5p lies far down, among the s bands, which pull its lower mark down to −12.5 eV, and can pull its centre too, which comes out at −5.48 eV, so neither is given as a value.", "The highest energy at which Cs 5p holds most of the states is −7.49 eV, and the next band begins 0.20 eV above that."]}, "run_times": {"this_property": ["Our DFT code, r²SCAN+rVV10 single point with density of states (10 atoms, 80 k-points, 720-point k-mesh for the density of states): 37 s on 16 vCPUs (AMD EPYC)."]}}